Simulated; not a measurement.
{"formula": "NiCO3", "space_group": "R-3c", "property": "relaxed structure and ground state", "method": {"name": "MS2", "program": "VASP 6.6.1", "in_general": "The crystal is relaxed with density functional theory in VASP, a plane-wave PAW code, using MS2, a meta-GGA functional, with spin. DFT starts from a learned potential's guess (PET-MAD or PET-OMat) where that lies near the starting structure, and from the starting structure too where the guess goes far. A few collinear magnetic orders are tried wherever a moment survives, and the relaxation keeps the starting symmetry unless such an order lowers it. All this is at 0 K, for perfectly ordered crystals, without zero-point energy, spin–orbit coupling, a Hubbard U or long-range dispersion forces. VASP gives the energies, forces and stresses, and our own optimiser moves the atoms and the cell, with the stress corrected for the finite cutoff. In our tests, runs on one structure settled in states up to 0.17 eV per atom apart, and volumes were up to 8% too small."}, "values": {"volume_Å3_per_atom": 8.92, "density_g_per_cm3": 4.42, "formation_energy_eV_per_atom": -1.312, "band_gap_eV": 3.19, "least_direct_gap_eV": 3.21, "magnetic_order": "antiferromagnetic", "net_spin_moment_μB_per_formula_unit": 0.0, "largest_atomic_spin_moment_μB": 1.66}, "structure": {"cell": {"a": 4.592, "c": 14.654}, "sites": [["Ni", "6b", 0, 0, 0], ["C", "6a", 0, 0, 0.25], ["O", "18e", 0.2799, 0, 0.25]], "relaxed_in": "MS2", "starting_structure": "a measured one from the Crystallography Open Database", "before_relaxation": {"space_group": "R-3c", "cell": {"a": 4.612, "c": 14.735}, "sites": [["Ni", "6b", 0, 0, 0], ["C", "6a", 0, 0, 0.25], ["O", "18e", 0.2799, 0, 0.25]]}}, "measured": ["Measured at an unlisted temperature: a = 4.612 Å and c = 14.735 Å (Pertlik, Acta Crystallographica C, 1986; COD 9007712). The relaxed volume is 1.4% smaller. In the measured cell, the relaxed fractional coordinates put every atom within 0.01 Å of its measured place."], "notes_on_the_results": {"notes": ["Relaxed NiCO₃: space group R-3c, 10 atoms in the primitive cell, 8.92 Å³ per atom, 4.42 g/cm³", "Neighbours: Ni has 6 O at 2.07 Å [NiO₆ octahedron]. C has 3 O at 1.29 Å. O has 1 C at 1.29 Å and 2 Ni at 2.07 Å. The shortest Ni–Ni distance is 3.60 Å.", "Formation energy: −1.312 eV per atom, from ferromagnetic fcc Ni (space group Fm-3m), graphite (space group P6_3/mmc) and O₂ molecules.", "Magnetism: antiferromagnetic, with no net moment. Spins are opposed in all of the Ni–Ni pairs at 3.60 Å and in none at 4.59 Å. The spins form alternating (001) layers, 2.4 Å apart. The moments within atomic spheres, whose radii are about 0.4 of each atom's shortest bond and so grow with it, are Ni ±1.66 μB.", "This is the lowest state found from seven collinear starts. On the structure relaxed from parallel spins, rougher runs with fewer k-points give the states these energies in meV per Ni, by the share of Ni–Ni pairs that are opposed: this order (all at 3.60 Å and none at 4.59 Å), −12.7; 2/3 at 3.60 Å and 2/3 at 4.59 Å, −10.3; half at 3.60 Å and 2/3 at 4.59 Å, −5.2; 1/3 at 3.60 Å and 2/3 at 4.59 Å, −3.9; parallel, 0. With the full k-points, and relaxed only where that promised a gain, this state lies 12.6 meV per Ni below parallel spins. Relaxing this order promised next to no gain, so its structure is the one to which the parallel start relaxed. In the rougher runs, another order has nearly this one's energy, and a gap in MS2 that is about 0.5 eV narrower. The list leaves out further states, from −3.5 up.", "Band gap (MS2): 3.19 eV, indirect, from the zone-boundary point k = (0, 0.5, 1) to a point near k = (0.02, 0.38, 0.44). At their nearest, the two edges' k-points lie 0.30 Å⁻¹ apart. The least direct gap is 3.21 eV, at the zone-boundary point k = (0, 0.5, 1). Here k is in the reciprocal axes of the conventional cell."]}, "run_times": {"this_calculation": ["VASP, MS2 single point, 9 runs: from 90 s (10 atoms, 4×4×4 k-mesh, light settings) to 9.2 min (20 atoms, 32 k-points, spin-polarised, light settings) on 4 vCPUs (AMD EPYC), summing to 51 min.", "VASP, MS2 single point (10 atoms, 245 k-points, spin-polarised): 3.2 min on 16 vCPUs (AMD EPYC).", "The learned potential PET-OMat, finite-difference Hessian to precondition DFT's relaxation (10 atoms): 8 s on 4 vCPUs (AMD EPYC).", "VASP, MS2 relaxation (10 atoms, 4×4×4 k-mesh, spin-polarised, 3 steps): 4.7 min on 16 vCPUs (Intel Xeon).", "VASP, MS2 single point with band energies (10 atoms, 245 k-points, bands at 225 k-points, spin-polarised): 10 min on 16 vCPUs (AMD EPYC).", "Together these used 8.2 vCPU-hours."]}}